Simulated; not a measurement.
{"formula": "Pd2AuZn5", "space_group": "I4/mmm", "property": "electric field gradients and quadrupole couplings", "method": {"name": "r²SCAN", "program": "our DFT code", "known_error": "These runs use's own PAW data, which differ from the ground state's."}, "notes": ["The gradients are for atoms at rest. Vzz is the tensor's principal value of largest size. A coupling is the size of eQVzz/h, for the isotope's tabulated quadrupole moment Q (Stone, IAEA, INDC(NDS)-0833, 2021). A site's number counts its element's sites in the structure's order.", "Spin–orbit coupling is left out, which can move the gradients at and beside Au. In our tests it moved some heavy elements' by next to nothing, and Bi's in Bi₂Se₃ by over half."], "caution": "Some of these results are doubtful; see the notes after them.", "values": {"sites": {"Pd": {"Vzz_1e21_V_per_m2": 6.11, "asymmetry": 0.0, "isotope": "105Pd", "quadrupole_coupling_size_MHz": 97.5, "highest_NQR_line_MHz": 29.2}, "Au": {"Vzz_1e21_V_per_m2": 1.55, "asymmetry": 0.0, "Vzz_axis": "along c", "isotope": "197Au", "quadrupole_coupling_size_MHz": 20.5, "highest_NQR_line_MHz": 10.2}, "Zn1": {"Vzz_1e21_V_per_m2": 2.31, "asymmetry": 0.0, "isotope": "67Zn", "quadrupole_coupling_size_MHz": 6.81, "highest_NQR_line_MHz": 2.04}, "Zn2": {"Vzz_1e21_V_per_m2": 0.74, "asymmetry": 0.48, "isotope": "67Zn", "quadrupole_coupling_size_MHz": 2.19, "highest_NQR_line_MHz": 0.632}}}, "structure": {"cell": {"a": 4.085, "c": 13.89}, "sites": [["Pd", "4e", 0, 0, 0.2507], ["Au", "2a", 0, 0, 0], ["Zn", "2b", 0, 0, 0.5], ["Zn", "8g", 0, 0.5, 0.131]], "relaxed_in": "r²SCAN", "starting_structure": "a calculated one from the Alexandria database"}, "ground_state": {"method": "r²SCAN", "program": "our DFT code", "energy_above_hull_meV_per_atom": 36, "magnetic_order": "none"}, "notes_on_the_results": {"notes": ["At Au, a coarser mesh of k-points changes the gradient by 6%.", "By Löwdin's projections in our DFT code, Au's d orbitals hold 9.77 electrons, and dxy + dx²−y² − (dxz + dyz)/2 − dz² is 0.00, with z along the axis of Vzz. These counts move charge from anions to cations, so they compare only between sites with like neighbours, and to about 0.03 electron. A positive imbalance makes Vzz more positive, but uneven p orbitals, which aren't counted, often outweigh it.", "The gradient at Pd is what is left of large parts that cancel. In our repeats of gradients over 0.3 × 10²¹ V/m² that passed our other checks, our DFT code's and VASP's sizes differed by over a quarter at 3 of 36 sites of Pd.", "The gradient at Au is less sure than the known error says. Those of linear gold(I) were 11 to 38% too small, and those of square-planar gold(III) up to 1.9 mm/s off, most of all where the measured one is near zero.", "At Pd, Zn1 and Zn2, a coarser mesh of k-points may change the gradient by up to a quarter, or by 0.04 × 10²¹ V/m² where it is small."]}, "run_times": {"this_property": ["Our DFT code, r²SCAN single point with electric field gradients (8 atoms, 3,200 k-points): 61 s on 4 vCPUs (Intel Xeon).", "Our DFT code, r²SCAN single point with electric field gradients on a coarser k-mesh as a check (8 atoms, 1,728 k-points): 49 s on 4 vCPUs (Intel Xeon).", "Our DFT code, r²SCAN single point (8 atoms, 800 k-points): 27 s on 4 vCPUs (AMD EPYC).", "Together these used 9.1 vCPU-minutes."]}}